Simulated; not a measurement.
{"formula": "CsUOBr4", "space_group": "C2/m", "property": "relaxed structure and formation energy", "method": {"name": "r²SCAN+rVV10", "program": "dft", "known_error": "On compounds of Pa to Cm in our tests, with or without rVV10, it missed over 50 measured formation enthalpies by 0.07 to 0.08 eV per atom and 147 volumes by 2.2% on average. Its competing phases and elements may have used any of our builds. Put on one zero, their energies agreed within 0.13 meV per atom in nine of ten, but about one magnetic run in fifty ended in another state."}, "notes": ["A learned potential took the relaxation's first steps, and DFT finished it. No distortion of lower symmetry was looked for, except any that an order of spins or orbitals brings, so the crystal may be unstable against one.", "The values with spin–orbit coupling rest on a further run, with no atom moved and the spins started along c. All the others leave it out. With Pa to Cm we haven't tested the coupling's effect on the formation energy against measurement, and it can differ much between functionals and between programs.", "The hull is built from a list of measured and predicted phases of these elements, in the same method. Most of those were relaxed by a learned potential and then loosely by DFT, which in a few left the potential's cell as it was.", "In our tests the cohesive energies of Th to Cm missed by up to 1 eV per atom.", "A label such as Br1 counts that element's sites, in the structure's order.", "The formation energy is relative to bcc Cs, α-U, O₂ molecules and solid Br₂.", "Our list of phases has no other structure of this formula, so none was compared.", "A partly filled 5f shell has several states in r²SCAN, and a calculation can end in one that is up to 0.1 eV per atom above the lowest, with another gap and another ranking of the magnetic orders.", "The moments on uranium are the spins alone, without the orbital moment, which opposes the spin and is usually as large or larger. The real moments on uranium, and their order, may be quite different, or they may vanish.", "Uranium has no stable isotope, so this crystal is radioactive.", "With spin–orbit coupling a gap in r²SCAN+rVV10 is usually too narrow, so it needn't be nearer the real one than the gap without.", "r²SCAN+rVV10 can choose the wrong magnetic order, or give one to a crystal that really has none."], "structure": {"cell": {"a": 13.306, "b": 4.13, "c": 8.635, "beta": 109.97}, "sites": [["Cs", "2a", 0, 0, 0], ["U", "2d", 0, 0.5, 0.5], ["O", "2c", 0, 0, 0.5], ["Br", "4i", 0.3535, 0, 0.6558], ["Br", "4i", 0.3438, 0, 0.1938]], "relaxed_in": "r²SCAN+rVV10", "before_relaxation": {"source": "a guess, made by putting other elements into another crystal's structure, and relaxing or resizing it with learned potentials", "space_group": "C2/m", "cell": {"a": 15.408, "b": 4.133, "c": 8.754, "beta": 106.92}, "sites": [["Cs", "2a", 0, 0, 0], ["U", "2d", 0, 0.5, 0.5], ["O", "2c", 0, 0, 0.5], ["Br", "4i", 0.3692, 0, 0.6542], ["Br", "4i", 0.3726, 0, 0.2075]]}}, "values": {"formation_energy_eV_per_atom": -2.1, "energy_above_hull_meV_per_atom": 0, "cohesive_energy_eV_per_atom": 4.32, "band_gap_eV": 1.52, "gap_is_direct": true, "least_direct_gap_eV": 1.52, "density_g_per_cm3": 5.26, "volume_Å3_per_atom": 31.85, "magnetic_order": "antiferromagnetic", "kind_of_order_is_decided_in_this_method": true, "net_moment_μB_per_formula_unit": 0.0, "formation_energy_with_spin_orbit_eV_per_atom": -2.119, "band_gap_with_spin_orbit_eV": 1.25, "dimensions_of_bonding": 3, "is_polar": false, "nearest_neighbours_Å": {"U–O": 2.06, "U–Br": 2.72, "Cs–Br": 3.6}, "neighbours": {"Cs": "10 Br (4 at 3.60, 4 at 3.71 and 2 at 4.30 Å) and 2 Cs at 4.13 Å", "U": "2 O at 2.06 Å (180° apart) and 4 Br (2 at 2.72 and 2 at 2.75 Å) [UO₂Br₄ octahedron]", "O": "2 U at 2.06 Å (180° apart)", "Br1": "1 U at 2.72 Å and 2 Cs at 3.60 Å", "Br2": "1 U at 2.75 Å and 3 Cs (2 at 3.71 and 1 at 4.30 Å)"}, "shortest_distances_of_other_pairs_Å": {"Cs–O": 4.32}, "lowest_mixture_of_other_formulas": [{"formula": "CsUBr6", "space_group": "R-3m", "share_of_atoms": 0.381, "formation_energy_eV_per_atom": -1.65, "structure_is_by_analogy": true}, {"formula": "Cs2UBr6", "space_group": "Fm-3m", "share_of_atoms": 0.214, "formation_energy_eV_per_atom": -1.914}, {"formula": "Cs2UO2Br4", "space_group": "P2_1/c", "share_of_atoms": 0.214, "formation_energy_eV_per_atom": -2.294, "structure_is_from": "the Materials Project"}, {"formula": "UO2Br", "space_group": "Cmcm", "share_of_atoms": 0.191, "formation_energy_eV_per_atom": -2.947, "structure_is_from": "the Materials Project"}], "energy_above_that_mixture_meV_per_atom": -9}, "notes_on_the_results": {"notes": ["Through its 2 O and 4 Br, U shares corners with 2 U (U–O–U 180°). That count leaves out Cs.", "The crystal's strongest bonds, judged by their lengths, formed layers before its relaxation, and now form a three-dimensional network. A bond that joins them, Cs–Br, has shortened from 5.49 to 4.30 Å.", "Its gap is called direct or indirect in the zone of the magnetic cell, which is twice as large as the crystal's primitive cell and folds its bands. r²SCAN puts the filled 5f levels of uranium too high and the empty ones too low, so the real gap may be much wider than r²SCAN's, as it was by 1.5 to 2 eV in our tests of three dioxides."]}, "run_times": {"relaxation_and_ground_state": ["The learned potential PET-OMat, first guess at the structure, which DFT may not use (7 atoms): 10 s on 4 vCPUs (Intel Xeon).", "r²SCAN+rVV10 single point, 11 runs: from 7 s (7 atoms, 30 k-points, light settings) to 26 s (14 atoms, 24 k-points, spin-polarised, light settings) on 4 vCPUs (Intel Xeon), summing to 3.3 min.", "r²SCAN+rVV10 single point, 5 runs (14 atoms, spin-polarised, light settings): from 4 s (18 k-points) to 20 s (40 k-points) on 16 vCPUs, summing to 53 s.", "r²SCAN+rVV10 relaxation, 5 runs (spin-polarised): from 22 s (7 atoms, 60 k-points, 2 steps) to 2.4 min (7 atoms, 36 k-points, 12 steps) on 16 vCPUs, summing to 6.0 min.", "r²SCAN+rVV10 single point with band energies, 3 runs (14 atoms, spin-polarised): from 9 s (18 k-points, bands at 12 k-points) to 42 s (96 k-points, bands at 46 k-points) on 16 vCPUs (Intel Xeon), summing to 93 s.", "r²SCAN+rVV10+SOC single point with band energies, 2 runs (14 atoms, 18 k-points): 30 s (with a search for the band edges over many further k-points) and 32 s (bands at 12 k-points) on 16 vCPUs (Intel Xeon).", "Together these used 2.8 vCPU-hours."]}}